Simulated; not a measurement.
{"formula": "ScHfInAl", "space_group": "P4mm", "property": "relaxed structure and formation energy", "method": {"name": "r²SCAN", "program": "dft", "known_error": "On alloys and other crystals with few anions or none in our tests, it missed measured formation enthalpies by 0.05 eV per atom and volumes by 1.5% on average. Its competing phases and elements may have used any of our builds. Put on one zero, their energies agreed within 0.13 meV per atom in nine of ten, but about one magnetic run in fifty ended in another state."}, "notes": ["A learned potential took the relaxation's first steps, and DFT finished it. No distortion of lower symmetry was looked for, except any that an order of spins or orbitals brings, so the crystal may be unstable against one.", "The values with spin–orbit coupling rest on a further run, with no atom moved and the spins started along c. All the others leave it out.", "The hull is built from a list of measured and predicted phases of these elements, in the same method. Most of those were relaxed by a learned potential and then loosely by DFT, which in a few left the potential's cell as it was.", "In our tests the cohesive energies of 22 transition metals missed by 0.4 eV per atom on average, and a compound carries its elements' errors in proportion.", "The states at the Fermi level are averaged over about 0.1 eV.", "Our list of phases has no other structure of this formula, so none was compared.", "r²SCAN can give a metal moments that are too large, or that the real one lacks, and can choose the wrong order."], "caution": "Some of these results are doubtful; see the notes after them.", "structure": {"cell": {"a": 3.054, "c": 8.717}, "sites": [["Sc", "1a", 0, 0, 0], ["Hf", "1a", 0, 0, 0.4667], ["In", "1b", 0.5, 0.5, 0.7323], ["Al", "1b", 0.5, 0.5, 0.2376]], "relaxed_in": "r²SCAN", "before_relaxation": {"source": "a calculated one from the Alexandria database", "space_group": "P4mm", "cell": {"a": 3.053, "c": 8.794}, "sites": [["Sc", "1a", 0, 0, 0], ["Hf", "1a", 0, 0, 0.4599], ["In", "1b", 0.5, 0.5, 0.7293], ["Al", "1b", 0.5, 0.5, 0.2329]]}}, "values": {"formation_energy_eV_per_atom": -0.419, "energy_above_hull_meV_per_atom": 96, "cohesive_energy_eV_per_atom": 4.51, "band_gap_eV": 0.0, "states_at_fermi_level_per_eV_per_atom": 0.67, "unenhanced_sommerfeld_coefficient_mJ_per_K2_per_mol_of_atoms": 1.57, "density_g_per_cm3": 7.46, "volume_Å3_per_atom": 20.32, "magnetic_order": "ferromagnetic", "kind_of_order_is_decided_in_this_method": false, "net_moment_μB_per_formula_unit": 0.56, "formation_energy_with_spin_orbit_eV_per_atom": -0.42, "band_gap_with_spin_orbit_eV": 0.0, "states_at_fermi_level_with_spin_orbit_per_eV_per_atom": 0.66, "dimensions_of_bonding": 3, "is_polar": true, "nearest_neighbours_Å": {"Hf–Al": 2.94, "Sc–Al": 2.99, "In–In": 3.05}, "neighbours": {"Sc": "4 Al at 2.99 Å, 4 Sc at 3.05 Å and 4 In at 3.18 Å [cuboctahedron]", "Hf": "4 Al at 2.94 Å, 4 Hf at 3.05 Å and 4 In at 3.17 Å [cuboctahedron]", "In": "4 In at 3.05 Å, 4 Hf at 3.17 Å and 4 Sc at 3.18 Å [cuboctahedron]", "Al": "4 Hf at 2.94 Å, 4 Sc at 2.99 Å and 4 Al at 3.05 Å [cuboctahedron]"}, "lowest_mixture_of_other_formulas": [{"formula": "ScIn", "space_group": "P4/mmm", "share_of_atoms": 0.5, "formation_energy_eV_per_atom": -0.556, "structure_is_from": "the Materials Project"}, {"formula": "Hf6Al7", "space_group": "R-3m", "share_of_atoms": 0.325, "formation_energy_eV_per_atom": -0.489, "structure_is_from": "Alexandria"}, {"formula": "Hf4Al3", "space_group": "P6/mmm", "share_of_atoms": 0.175, "formation_energy_eV_per_atom": -0.446, "structure_is_from": "the Materials Project"}], "energy_above_that_mixture_meV_per_atom": 96}, "notes_on_the_results": {"notes": ["The formation energy is relative to hcp Sc (ferromagnetic in r²SCAN, unlike the real metal; the moments lower that metal by about 40 meV per Sc atom), hcp Hf, tetragonal In and fcc Al.", "The magnetic order is undecided, since the lowest states are too close to rank with confidence."]}, "run_times": {"relaxation_and_ground_state": ["The learned potential PET-MAD, first guess at the structure, which DFT may not use (4 atoms): 17 s on 4 vCPUs (AMD EPYC).", "r²SCAN single point, 8 runs: from 5 s (4 atoms, 384 k-points, light settings) to 25 s (8 atoms, 200 k-points, spin-polarised, light settings) on 4 vCPUs, summing to 1.7 min.", "r²SCAN single point, 3 runs (spin-polarised): from 15 s to 25 s (both of those: 8 atoms, 1,536 k-points) on 16 vCPUs (AMD EPYC), summing to 56 s.", "r²SCAN relaxation (4 atoms, 432 k-points, spin-polarised, 7 steps): 28 s on 4 vCPUs (Intel Xeon).", "r²SCAN relaxation, 7 runs (spin-polarised): from 17 s (8 atoms, 216 k-points, 6 steps) to 91 s (16 atoms, 768 k-points, 4 steps) on 16 vCPUs, summing to 4.4 min.", "r²SCAN single point, 2 runs (8 atoms, spin-polarised, light settings): 23 s (192 k-points) and 23 s (200 k-points) on 4 vCPUs (AMD EPYC).", "r²SCAN single point with band energies (4 atoms, 3,072 k-points, bands at 247 k-points, spin-polarised): 17 s on 16 vCPUs (AMD EPYC).", "r²SCAN single point with density of states (4 atoms, 2,000 k-points, spin-polarised): 25 s on 16 vCPUs (Intel Xeon).", "r²SCAN+SOC single point with density of states (4 atoms, 2,000 k-points): 26 s on 16 vCPUs (AMD EPYC).", "Together these used 1.9 vCPU-hours."]}}